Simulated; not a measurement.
{"fragment": "HCO", "formula": "CHO", "face": "C54-TiSi₂(111)", "about": "Part of a network of reactions for the thermal atomic layer deposition of TiSi2 on itself. The slab was cut from the crystal at rev-vdW-DF2's lattice (a = 4.805, b = 8.267, c = 8.541 Å), and is 6.9 Å thick, with its lowest 42% of atoms held and Si outermost. In rev-vdW-DF2 it had the lowest surface energy of 26 endings of 9 low-index faces that aren't polar, each in its smallest cell, at chemical potentials midway between those of the film's equilibria with its two neighbouring solids. In rev-vdW-DF2's tests of this slab with Cl, CO and an adatom, a finer k-mesh than the energies' moved an energy of adsorption by up to 0.01 eV (1.1%), a wider cell (where the site was the same) by 0.006 eV (0.5%), and more held layers by 0.04 eV (3.5%), where the percentages are of those energies' mean size. The film is taken to be this form of the crystal, though it may grow in another, or be amorphous.", "method": "Plane-wave PAW DFT. rev-vdW-DF2 made the structures and vibrations, from starts that learned potentials proposed, and r²SCAN+rVV10, optB88-vdW and RPBE are single points on those structures. optB88-vdW is close kin to rev-vdW-DF2, so their agreement shows little, and RPBE has no dispersion, so it binds large fragments too weakly. A star marks what is adsorbed. Each fragment is alone in its cell on a clean face, where a film that grows is crowded and rough. Energies are electronic, with no zero-point energy unless they say so. The slab is Ti24Si48, with its lowest 30 atoms held, in a cell of 1.36 nm² by 22.5 Å, with a dipole correction. Its k-mesh is 2×2 shifted for structures and 3×3 for energies, which are extrapolated from a Gaussian smearing of 0.2 eV. Each energy had a search for lower electronic states. rev-vdW-DF2's also tested for a magnet, and the other methods have spin only where it found one. Free molecules and solids were relaxed in rev-vdW-DF2 too, in cells and meshes of their own, and each method has one cutoff for them and the slab. Atoms count as bonded within 1.22 times the sum of their covalent radii plus 0.1 Å, and hollows of different stacking aren't told apart. Wavenumbers are with the slab held still, so by the reduced mass the stretch of a bond to one of its atoms is too low, by up to about half where that atom is much the lighter.", "search": "The learned potential PET-MAD relaxed 40 starts, which were made by docking it at random sites. It then tried 16 changes to the lowest. Another learned potential relaxed 96 more starts. DFT relaxed 5 of the proposed structures.", "known_errors": ["Against 9 binding energies of H, O and small molecules on Ru, Rh and Ir, derived from measurements, the mean absolute error was 0.33 eV (29% of the mean size) in rev-vdW-DF2, 0.49 (43%) in r²SCAN+rVV10, 0.33 (29%) in optB88-vdW and 0.29 (25%) in RPBE. In rev-vdW-DF2, all of them were too strong. RPBE's error is mostly that of NH₃ and two alkanes, which it binds too weakly or not at all. In rev-vdW-DF2, 7 differences between them of over 0.2 eV (0.61 on average) were 25% off, and 100% had the right sign. So rev-vdW-DF2 missed our pass mark (0.2 eV and 25%, with differences under 50% off and 85% right in sign). Trends between faces are barely tested. No measured case had a halogen, a precursor or a large ligand, or was on Mo or a compound.", "A random 75 early fragments were searched again, about three times as hard and from another seed. In rev-vdW-DF2 that found a state over 0.1 eV lower (3% of a mean formation energy) in 6 of them, by at most 0.8 eV. The larger ones among them had had about 50 to 65 starts on PET-MAD, where later ones have 112."], "first_starts_that_became_something_else_on_PET-MAD": {"CO* + H*": 2, "CH* + O*": 1}, "formation_energy_eV": {"reaction": "CH4(g) + H2O(g) → HCO* + 2.5 H2(g)", "rev-vdW-DF2": 1.31, "r²SCAN+rVV10": 1.52, "optB88-vdW": 1.23, "RPBE": 2.03, "range": "0.80 eV, 53% of their mean size (0.29 eV without RPBE)", "signs": "agree"}, "in_rev-vdW-DF2": {"bonded": "C to 1 Si and 1 Ti; O to 1 Si and 1 Ti", "bonds_to_the_slab_Å": {"C1–Si(s)": [1.81], "C1–Ti(s)": [2.27], "O3–Si(s)": [1.81], "O3–Ti(s)": [2.2]}, "own_bonds_Å": {"C1–H2": 1.09, "C1–O3": 1.39}, "bader_charge_e": -1.73, "bader_charges_e": {"C1": -0.52, "H2": 0.07, "O3": -1.28}, "work_function_eV": {"clean": 4.68, "with_it": 4.63}, "d_band_centre_of_the_bonded_atoms_when_clean_eV": 1.13, "largest_move_of_a_slab_atom_Å": 0.65, "wavenumbers_cm-1": "226 309 349 425 626 659 1011 1219 3049", "poses_and_their_eV_above_it_on_the_structures_mesh": [["C to 1 Si and 1 Ti; O to 1 Si and 1 Ti", 0.0], ["C to 1 Si and 1 Ti; O to 1 Ti", 0.29], ["C to 1 Si and 1 Ti; O to 1 Si and 1 Ti", 0.34], ["C to 2 Si and 1 Ti; O to 1 Ti", 0.51]], "structure_Å": "C1 0.00 0.00 1.09; H2 -0.36 0.63 1.91; O3 1.36 0.17 0.87; Ti(s) 0.37 0.98 -0.92; Si(s) -0.95 -1.23 0.16; Si(s) 2.24 -0.62 -0.49"}, "doubts": ["Some of these results are doubtful; see the notes after them."], "notes_on_the_results": {"doubts": ["In DFT 1 of its 5 starts didn't stay whole, and the lowest of those became CH* + O*, so this minimum may be a high and short-lived one, whose energy is no guide to how strongly the face binds it."]}, "run_times": ["a search for a fragment's poses with the learned potential PET-MAD (75 atoms): 181 s on 16 vCPUs (Intel Xeon).", "relaxations with a learned potential, and not DFT (75 atoms): 13 s on one shared H100.", "rev-vdW-DF2 relaxation of a slab, 6 runs (72 to 75 atoms): 25 to 147 s each on 16 vCPUs (AMD EPYC, Intel Xeon).", "rev-vdW-DF2 single point on a slab, with a search for lower electronic states, 3 runs (72 to 75 atoms): 15 to 176 s each on 16 vCPUs (AMD EPYC).", "r²SCAN+rVV10 single point on a slab, with a search for lower electronic states, 2 runs (72 to 75 atoms): 68 to 354 s each on 16 vCPUs (AMD EPYC, Intel Xeon).", "optB88-vdW single point on a slab, with a search for lower electronic states, 2 runs (72 to 75 atoms): 23 to 60 s each on 16 vCPUs (AMD EPYC).", "RPBE single point on a slab, with a search for lower electronic states, 2 runs (72 to 75 atoms): 26 to 31 s each on 16 vCPUs (AMD EPYC).", "rev-vdW-DF2 force constants of an adsorbate by finite differences in the DFT code (75 atoms): 299 s on 16 vCPUs (Intel Xeon)."]}